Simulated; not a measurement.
{"formula": "Rh3PtGe2", "space_group": "Pmc2_1", "property": "electric field gradients and quadrupole couplings", "method": {"name": "r²SCAN", "program": "dft", "known_error": "These runs use's own PAW data, which differ from the ground state's."}, "notes": ["The gradients are for atoms at rest. Vzz is the tensor's principal value of largest size. A coupling is the size of eQVzz/h, for the isotope's tabulated quadrupole moment Q (Stone, IAEA, INDC(NDS)-0833, 2021). A site's number counts its element's sites in the structure's order.", "Spin–orbit coupling is left out, which can move the gradients at and beside Pt. In our tests it moved some heavy elements' by next to nothing, and Bi's in Bi₂Se₃ by over half.", "We haven't compared a gradient at Pt with measurement, so the known error doesn't cover it."], "caution": "Some of these results are doubtful; see the notes after them.", "structure": {"cell": {"a": 4.043, "b": 7.604, "c": 5.559}, "sites": [["Rh", "2a", 0, 0.0483, 0], ["Rh", "2a", 0, 0.3242, 0.3692], ["Rh", "2b", 0.5, 0.1799, 0.6883], ["Pt", "2b", 0.5, 0.4466, 0.0591], ["Ge", "2a", 0, 0.3469, 0.8101], ["Ge", "2b", 0.5, 0.1389, 0.2536]], "relaxed_in": "r²SCAN", "starting_structure": "a calculated one from the Alexandria database"}, "values": {"sites": {"Rh1": {"Vzz_1e21_V_per_m2": -1.78, "asymmetry": 0.32}, "Rh2": {"Vzz_1e21_V_per_m2": -2.33, "asymmetry": 0.42}, "Rh3": {"Vzz_1e21_V_per_m2": -1.55, "asymmetry": 0.51}, "Pt": {"Vzz_1e21_V_per_m2": -5.68, "asymmetry": 0.1, "Vzz_axis": "at 73° to its shortest bond (to Ge)"}, "Ge1": {"Vzz_1e21_V_per_m2": 4.0, "asymmetry": 0.89, "isotope": "73Ge", "quadrupole_coupling_size_MHz": 18.9, "highest_NQR_line_MHz": 2.95}, "Ge2": {"Vzz_1e21_V_per_m2": 6.05, "asymmetry": 0.55, "isotope": "73Ge", "quadrupole_coupling_size_MHz": 28.7, "highest_NQR_line_MHz": 4.66}}}, "ground_state": {"method": "r²SCAN", "program": "dft", "energy_above_hull_meV_per_atom": 39, "magnetic_order": "none"}, "notes_on_the_results": {"notes": ["Among the atoms of Pt, Vzz lies along 2 different directions.", "By Löwdin's projections in the DFT code, Pt's d orbitals hold 9.01 electrons, and dxy + dx²−y² − (dxz + dyz)/2 − dz² is +0.02, with z along the axis of Vzz. These counts move charge from anions to cations, so they compare only between sites with like neighbours, and to about 0.03 electron. A positive imbalance makes Vzz more positive, but uneven p orbitals, which aren't counted, often outweigh it.", "The gradient at Pt is what is left of large parts that cancel.", "At Rh1, Rh2, Rh3, Ge1 and Ge2, a coarser mesh of k-points may change the gradient by up to a quarter, or by 0.04 × 10²¹ V/m² where it is small.", "Where the asymmetry is near 1, Vzz's sign and axis say little."]}, "run_times": {"this_property": ["r²SCAN single point with electric field gradients (12 atoms, 1,056 k-points): 3.8 min on 4 vCPUs (Intel Xeon).", "r²SCAN single point with electric field gradients on a coarser k-mesh as a check (12 atoms, 540 k-points): 51 s on 4 vCPUs (Intel Xeon).", "r²SCAN single point (12 atoms, 540 k-points): 30 s on 16 vCPUs (AMD EPYC).", "Together these used 26 vCPU-minutes."]}}